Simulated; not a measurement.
{"formula": "V3Ir7", "space_group": "C2/m", "property": "Mössbauer parameters", "of": {"nucleus": "193Ir"}, "method": {"name": "r²SCAN", "program": "dft", "known_error": "These runs use's own PAW data, which differ from the ground state's."}, "notes": ["Spin–orbit coupling is left out, which can move the gradients at and beside Ir. In our tests it moved some heavy elements' by next to nothing, and Bi's in Bi₂Se₃ by over half.", "Where the asymmetry is near 1, the signs and Vzz's axis say little."], "structure": {"cell": {"a": 13.83, "b": 3.808, "c": 5.379, "beta": 102.57}, "sites": [["V", "2a", 0, 0, 0], ["V", "4i", 0.195, 0, 0.6124], ["Ir", "2c", 0, 0, 0.5], ["Ir", "4i", 0.203, 0, 0.1132], ["Ir", "4i", 0.398, 0, 0.6948], ["Ir", "4i", 0.4004, 0, 0.1983]], "relaxed_in": "r²SCAN", "starting_structure": "a calculated one from the Alexandria database"}, "values": {"sites": {"Ir1": {"isomer_shift_mm_per_s": 0.77, "quadrupole_splitting_mm_per_s": -0.58, "Vzz_1e21_V_per_m2": -3.32, "asymmetry": 0.92, "Vzz_axis": "along b"}, "Ir2": {"isomer_shift_mm_per_s": 0.82, "quadrupole_splitting_mm_per_s": 0.45, "Vzz_1e21_V_per_m2": 2.87, "asymmetry": 0.25, "Vzz_axis": "at 52° to its shortest bond (to V)"}, "Ir3": {"isomer_shift_mm_per_s": 0.77, "quadrupole_splitting_mm_per_s": -0.51, "Vzz_1e21_V_per_m2": -3.1, "asymmetry": 0.67, "Vzz_axis": "at 88° to its shortest bond (to V)"}, "Ir4": {"isomer_shift_mm_per_s": 0.76, "quadrupole_splitting_mm_per_s": -0.59, "Vzz_1e21_V_per_m2": -3.48, "asymmetry": 0.82, "Vzz_axis": "towards a neighbouring Ir"}}, "mean_isomer_shift_mm_per_s": 0.78}, "ground_state": {"method": "r²SCAN", "program": "dft", "energy_above_hull_meV_per_atom": 48, "magnetic_order": "none"}, "notes_on_the_results": {"notes": ["The parameters are for atoms at rest. Velocities are for the γ ray of 73 keV. The splitting has the sign of eQVzz, for the ground level's tabulated quadrupole moment Q of +751 mb (Stone, IAEA, INDC(NDS)-0833, 2021). A site's number counts its element's sites in the structure's order.", "By Löwdin's projections in the DFT code, Ir1's d orbitals hold 7.90 electrons, and dxy + dx²−y² − (dxz + dyz)/2 − dz² is +0.04, with z along the axis of Vzz; Ir3's d orbitals hold 7.91 electrons, and dxy + dx²−y² − (dxz + dyz)/2 − dz² is +0.05, with z along the axis of Vzz; Ir4's d orbitals hold 7.89 electrons, and dxy + dx²−y² − (dxz + dyz)/2 − dz² is +0.01, with z along the axis of Vzz. These counts move charge from anions to cations, so they compare only between sites with like neighbours, and to about 0.03 electron. A positive imbalance makes Vzz more positive, but uneven p orbitals, which aren't counted, often outweigh it.", "The isomer shift is against Ir metal, from the density at the nucleus by a straight line that is fitted to the measured shifts of 7 sites. So few sites make the known error itself unsure, and five of them are complex ions, which we calculated in salts of our own choice."]}, "run_times": {"this_property": ["r²SCAN single point with electric field gradients (10 atoms, 3,240 k-points): 40 s on 16 vCPUs (Intel Xeon).", "r²SCAN single point with electric field gradients on a coarser k-mesh as a check (10 atoms, 1,500 k-points): 2.0 min on 4 vCPUs (Intel Xeon).", "r²SCAN single point (10 atoms, 675 k-points): 23 s on 16 vCPUs (AMD EPYC).", "Together these used 25 vCPU-minutes."]}}